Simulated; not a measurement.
{"formula": "BaSe2", "space_group": "Cm", "property": "band gap", "method": {"name": "HSE06, without phonons or spin–orbit coupling, but for the values that name the coupling", "program": "dft", "known_error": "In our tests on 150 semiconductors to which it gave 1 to 4 eV, HSE06 missed the measured gap by 0.3 eV on average, and was up to about 1 eV too narrow in ionic ones."}, "notes": ["Coordinates of k are in the reciprocal axes of the conventional cell."], "values": {"band_gap_eV": 1.98, "gap_type": "indirect, but nearly direct", "valence_top_at": "zone-boundary point k = (1, 0, −0.5)", "conduction_bottom_at": "zone-boundary point k = (1, 0, 0)", "least_direct_gap_eV": 2.01, "least_direct_gap_at": "zone-boundary point k = (1, 0, 0)", "band_gap_with_spin_orbit_eV": 1.97}, "structure": {"cell": {"a": 10.254, "b": 4.989, "c": 8.947, "beta": 110.71}, "sites": [["Ba", "2a", 0, 0, 0], ["Ba", "2a", 0.3301, 0, 0.4457], ["Se", "2a", -0.0054, 0, 0.3878], ["Se", "2a", 0.3116, 0, 0.7959], ["Se", "2a", 0.5499, 0, 0.805], ["Se", "2a", 0.7694, 0, 0.1655]], "relaxed_in": "r²SCAN+rVV10", "starting_structure": "a calculated one from the Alexandria database"}, "ground_state": {"method": "r²SCAN+rVV10", "program": "dft", "energy_above_hull_meV_per_atom": 145, "band_gap_eV": 1.37, "magnetic_order": "none"}, "notes_on_the_results": {"notes": ["The gap with spin–orbit coupling is HSE06's, less the 0.01 eV that the coupling takes from the gap in r²SCAN on this structure.", "The remaining notes are on the crystal's structure and ground state.", "Another structure of this formula, a measured one (COD 7221479) in space group C2/c, lies 135 meV per atom below the crystal."]}, "run_times": {"this_property": ["HSE06 single point with band energies (6 atoms, 81 k-points, bands at 6 k-points): 23 s on 16 vCPUs (Intel Xeon).", "r²SCAN single point, 2 runs (6 atoms): 5 s (64 k-points) and 8 s (192 k-points) on 4 vCPUs (AMD EPYC).", "r²SCAN single point with band energies, 2 runs (6 atoms, 64 k-points): 5 s (bands at 20 k-points) and 11 s (bands at 98 k-points) on 4 vCPUs (AMD EPYC).", "r²SCAN+SOC single point with band energies (6 atoms, 64 k-points, with a search for the band edges over many further k-points): 44 s on 16 vCPUs (Intel Xeon).", "Together these used 20 vCPU-minutes.", "Of these, the runs added for a study of the band edges with spin–orbit coupling (methods run: r²SCAN, r²SCAN+SOC) used 14 vCPU-minutes.", "A calculation may also rest on runs that weren't added for it."]}}